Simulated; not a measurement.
{"formula": "Bi12GeO20", "space_group": "I23", "property": "relaxed structure and ground state", "method": {"name": "PBEsol", "program": "dft", "in_general": "The crystal is relaxed with density functional theory in a plane-wave PAW code, using PBEsol, a GGA functional, with spin. DFT starts from a learned potential's guess (PET-MAD or PET-OMat) where that lies near the starting structure, and from the starting structure too where the guess goes far. A few collinear magnetic orders are tried wherever a moment survives, and the relaxation keeps the starting symmetry unless such an order lowers it. All this is at 0 K, for perfectly ordered crystals, without zero-point energy, spin–orbit coupling, a Hubbard U or long-range dispersion forces.", "caveats": ["Spin–orbit coupling, which is left out, may narrow this gap. In our tests on 266 insulators with bismuth, pooled over methods from PBE and r²SCAN to hybrids and G₀W₀, it took 0.45 eV off the gap in the median, and up to 1.7."]}, "values": {"volume_Å3_per_atom": 15.7, "density_g_per_cm3": 9.3, "formation_energy_eV_per_atom": -1.316, "band_gap_eV": 2.36, "least_direct_gap_eV": 2.71, "magnetic_order": "none"}, "structure": {"cell": {"a": 10.119}, "sites": [["Bi", "24f", 0.0154, 0.1754, 0.6806], ["Ge", "2a", 0, 0, 0], ["O", "8c", 0.1015, 0.1015, 0.1015], ["O", "8c", 0.3038, 0.3038, 0.3038], ["O", "24f", 0.0108, 0.3676, 0.2474]], "relaxed_in": "PBEsol", "starting_structure": "a measured one from the Crystallography Open Database", "before_relaxation": {"space_group": "I23", "cell": {"a": 10.145}, "sites": [["Bi", "24f", 0.0157, 0.1759, 0.6816], ["Ge", "2a", 0, 0, 0], ["O", "8c", 0.0977, 0.0977, 0.0977], ["O", "8c", 0.3019, 0.3019, 0.3019], ["O", "24f", 0.0145, 0.3655, 0.2477]]}}, "measured": ["Measured at an unlisted temperature: a = 10.145 Å (Abrahams et al., Journal of Chemical Physics 47, 4034, 1967; COD 1534137). The relaxed volume is 0.8% smaller. In the measured cell, the relaxed fractional coordinates put every atom within 0.07 Å of its measured place. One Ge atom's 4 nearest O in the measured crystal lie at a mean of 1.72 Å, and in the relaxed one the same atoms lie at a mean of 1.78 Å. Either the calculation or the measurement may be at fault, since published coordinates are often much less sure than the cell."], "notes_on_the_results": {"notes": ["Relaxed Bi₁₂GeO₂₀: space group I23, 33 atoms in the primitive cell, 15.70 Å³ per atom, 9.30 g/cm³", "Neighbours: Bi has 5 O (3 at 2.09 to 2.23 and 2 at 2.57 to 2.61 Å) [1 more O at 3.05 Å]. Ge has 4 O at 1.78 Å [GeO₄ tetrahedron]. O1 has 1 Ge at 1.78 Å and 3 Bi at 2.61 Å. O2 has 3 Bi at 2.22 Å. O3 has 3 Bi (1 at 2.09, 1 at 2.23 and 1 at 2.57 Å, the nearest two 118° apart). The shortest Bi–Bi distance is 3.56 Å and Bi–Ge 3.69 Å.", "Formation energy: −1.316 eV per atom, from rhombohedral Bi (space group R-3m), Ge (space group Fd-3m) and O₂ molecules.", "Magnetism: no moments survive from a start with parallel spins.", "Band gap (PBEsol): 2.36 eV, indirect, from Γ to H. The least direct gap is 2.71 eV, at a point near k = (0.6, 0, 0). Spin–orbit coupling, which is left out, may narrow this gap. In our tests on 266 insulators with bismuth, pooled over methods from PBE and r²SCAN to hybrids and G₀W₀, it took 0.45 eV off the gap in the median, and up to 1.7. Here k is in the reciprocal axes of the conventional cell."]}, "run_times": {"this_calculation": ["PBEsol single point (33 atoms, 3×3×3 k-mesh, spin-polarised): 43 s on 4 vCPUs (Intel Xeon).", "PBEsol relaxation (33 atoms, 3×3×3 k-mesh, 10 steps): 4.5 min on 4 vCPUs (AMD EPYC).", "PBEsol relaxation (33 atoms, 5×5×5 k-mesh, 2 steps): 44 s on 16 vCPUs (AMD EPYC).", "PBEsol single point with band energies, 2 runs (33 atoms, 3×3×3 k-mesh): 29 s (bands at 25 k-points) and 51 s (bands at 37 k-points) on 16 vCPUs.", "Together these used 54 vCPU-minutes."]}}